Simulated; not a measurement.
{"material": "amorphous In₆₅Si₂₃Ga₁₂ oxide", "family": "amorphous oxide semiconductors", "design": {"base": "In", "second": "Ga", "second_percent": 12, "third": "Si", "third_percent": 23, "fourth": null, "fourth_percent": 0}, "nominal_atomic_percent": {"Ga": 4.59, "In": 24.86, "O": 61.76, "Si": 8.8}, "method": "One cell of this glass, which learned potentials quenched from the melt and DFT then relaxed. One cell's values scatter about the glass's. Springs kept the hot anions from pairing. So fast a quench leaves more disorder than a real glass has, and the composition may really crystallise or unmix. VASP then calculated the cells in r²SCAN+rVV10 at one k-point, without spin. A cell counts as relaxed if no force is over 0.15 eV/Å. A learned potential proposes how the ions follow a strain or a field, and directions in which it slides are pinned. That can leave one cell's modulus a fifth too high. The moduli are Voigt's averages, an upper bound. Neighbours are counted within 1.32 times the cation's usual distance to its three nearest anions, and their means are over the cations. The mean bond length averages each kind of bond's median. The formation energy is from the elements' crystals and molecules, whose runs had their own cutoff and k-meshes, with no correction. The electrons' responses are plain r²SCAN's. ε∞ is from our DFT code, by perturbation theory on a 3×3×3 mesh, with the cells as VASP had relaxed them. The ions' part of κ is VASP's, with Born charges from a finite field at one k-point. The spectrum is VASP's, of independent electrons on a 3×3×3 mesh, with the empty bands raised by HSE06's shift. Tauc's line is fitted where α is 30,000 to 200,000 per cm, and no gap is given where it ends well below the cells' lowest transitions. The index is at 633 nm, from our DFT code's ε∞, with that spectrum's dispersion.", "check_against_measurements": {"summary": "Against measurements on dense films and bulk glasses of oxides and oxynitrides, this method's mean error, and its root-mean-square error in a change, were: density 1% low and 5% (45 cases); Young's modulus 18% low and 21% (29 cases); index 1% high and 3% (34 cases); dielectric constant κ 3% low and 37% (76 cases); Tauc gap 13% low and 23% (31 cases, and 1 with no value). Over amorphous materials of all sorts, they were 1% high and 2% for 50 bond lengths, and 1% high and 13% for 53 coordination numbers. No formation energy or thermal conductivity was compared. Those cases had ε∞ from VASP's finite field at one k-point, so the index and κ with our DFT code's ε∞ haven't been compared with measurements.", "properties": {"density": {"bar": "met", "least_change_taken_as_resolved": "12%"}, "Young's modulus": {"bar": "missed, with an error in a change of 21% (23% among films), against a bar of 11% and 64% for predicting no change", "least_change_taken_as_resolved": "26%"}, "refractive index": {"bar": "missed, with an error in a change of 4.1% among films, against a bar of 3.5% and 19% for predicting no change", "least_change_taken_as_resolved": "7%"}, "dielectric constant κ": {"bar": "missed, with an error in a change of 37% (45% among films), against a bar of 15% and 90% for predicting no change", "least_change_taken_as_resolved": "57%"}, "mean bond length": {"bar": "missed, with an error in a change of 2.7% among films, against a bar of 2% and 22% for predicting no change", "least_change_taken_as_resolved": "4%"}, "mean coordination number": {"bar": "missed, with an error in a change of 13% (15% among films), against a bar of 10% and 69% for predicting no change", "least_change_taken_as_resolved": "17%"}}}, "atoms_in_the_cell": {"Ga": 5, "In": 25, "O": 63, "Si": 9}, "density_g_per_cm3": 5.64, "youngs_modulus_gpa": 86.293, "mean_coordination": 5.0, "mean_bond_length_angstrom": 2.024, "formation_energy_ev_per_atom": -2.104, "static_dielectric_constant": 14.582, "refractive_index": 1.967, "bulk_modulus_gpa": 79.301, "shear_modulus_gpa": 32.721, "electronic_dielectric_constant": 3.723, "hse06_gap_between_levels_at_gamma_ev": 2.634, "failures": [], "structure_from_the_learned_potential": {"cubic_cell_side_angstrom": 10.992, "positions_angstrom": {"Ga": [[7.403, 6.327, 8.979], [7.851, 3.423, 5.202], [3.474, 4.36, 2.32], [9.939, 5.435, 7.335], [9.929, 8.991, 10.841]], "In": [[7.17, 6.412, 5.78], [8.516, 0.323, 1.429], [1.05, 6.112, 0.176], [3.749, 9.285, 10.959], [2.198, 5.412, 8.011], [6.384, 3.122, 8.485], [4.741, 4.241, 5.536], [9.44, 0.774, 8.889], [6.095, 2.714, 1.013], [1.687, 2.177, 7.044], [3.068, 10.574, 8.2], [9.248, 3.912, 10.402], [3.235, 10.455, 4.778], [7.024, 5.49, 2.379], [9.768, 3.871, 2.449], [9.078, 8.765, 7.362], [3.196, 0.849, 1.913], [0.574, 9.22, 2.466], [2.953, 2.574, 10.297], [6.149, 10.78, 9.762], [1.469, 4.709, 5.138], [7.931, 8.877, 3.558], [6.719, 0.656, 6.62], [4.794, 5.38, 10.471], [1.127, 8.056, 5.619]], "O": [[2.755, 4.841, 9.987], [9.127, 5.921, 2.476], [5.453, 1.851, 2.783], [7.03, 7.586, 1.994], [8.465, 2.622, 9.002], [4.982, 6.317, 5.864], [2.262, 1.42, 8.803], [4.258, 7.074, 3.327], [9.127, 9.989, 5.627], [3.904, 0.436, 0.047], [4.623, 9.541, 9.009], [10.576, 5.02, 4.314], [0.87, 2.741, 5.232], [0.445, 4.355, 7.44], [8.468, 1.556, 5.885], [3.248, 4.217, 4.093], [3.683, 8.589, 5.469], [8.776, 7.251, 4.612], [0.192, 7.988, 0.698], [5.53, 0.292, 5.045], [4.074, 7.195, 0.512], [1.934, 9.497, 9.869], [6.608, 4.885, 4.347], [5.642, 1.19, 8.283], [8.346, 2.957, 3.536], [6.006, 5.15, 8.59], [10.403, 7.178, 6.782], [10.581, 0.783, 4.349], [2.927, 0.58, 6.432], [2.377, 5.91, 1.911], [7.716, 4.087, 0.884], [5.157, 4.749, 1.587], [10.689, 4.667, 0.634], [0.985, 0.277, 1.572], [1.314, 6.958, 9.21], [8.268, 8.335, 10.595], [2.136, 6.34, 6.118], [0.869, 2.352, 10.789], [5.965, 9.32, 0.343], [7.186, 10.787, 3.034], [2.353, 1.16, 3.785], [7.054, 1.062, 0.163], [9.436, 9.576, 2.189], [9.726, 10.828, 10.69], [2.633, 8.705, 1.866], [6.498, 6.667, 10.581], [10.468, 8.909, 8.992], [5.068, 3.218, 10.224], [6.271, 8.182, 4.727], [6.287, 3.01, 6.282], [1.618, 9.026, 7.426], [3.127, 3.84, 6.892], [4.443, 10.47, 2.962], [0.219, 7.416, 3.645], [10.63, 0.756, 7.117], [3.155, 2.872, 1.367], [7.481, 7.477, 7.564], [0.582, 2.599, 2.606], [1.329, 9.66, 4.366], [9.092, 5.561, 9.057], [9.695, 2.023, 1.145], [7.867, 10.508, 8.157], [8.481, 4.796, 6.359]], "Si": [[0.866, 1.724, 3.979], [6.923, 8.025, 0.43], [4.742, 7.587, 4.839], [1.078, 8.551, 8.872], [0.322, 1.698, 1.119], [9.944, 6.44, 3.788], [9.739, 0.521, 5.73], [3.356, 7.264, 1.99], [5.729, 0.394, 3.436]]}}, "structure_relaxed_by_dft": {"cubic_cell_side_angstrom": 10.967, "positions_angstrom": {"Ga": [[7.419, 6.323, 9.006], [7.823, 3.41, 5.177], [3.45, 4.322, 2.322], [9.927, 5.428, 7.316], [9.919, 8.986, 10.824]], "In": [[7.137, 6.388, 5.804], [8.511, 0.338, 1.431], [1.065, 6.103, 0.174], [3.751, 9.245, 10.941], [2.216, 5.408, 7.987], [6.381, 3.111, 8.475], [4.721, 4.218, 5.533], [9.45, 0.756, 8.845], [6.109, 2.718, 1.015], [1.723, 2.16, 7.003], [3.101, 10.549, 8.187], [9.271, 3.87, 10.374], [3.229, 10.437, 4.749], [6.991, 5.499, 2.376], [9.724, 3.885, 2.435], [9.061, 8.756, 7.322], [3.199, 0.843, 1.873], [0.57, 9.203, 2.475], [2.938, 2.58, 10.233], [6.138, 10.747, 9.744], [1.433, 4.696, 5.116], [7.929, 8.896, 3.615], [6.685, 0.662, 6.6], [4.796, 5.358, 10.451], [1.166, 8.045, 5.611]], "O": [[2.753, 4.838, 9.972], [9.088, 5.932, 2.487], [5.403, 1.847, 2.76], [7.017, 7.606, 2.037], [8.461, 2.598, 8.97], [4.953, 6.294, 5.884], [2.212, 1.382, 8.782], [4.26, 7.031, 3.333], [9.04, 9.962, 5.544], [3.914, 0.428, 0.001], [4.639, 9.474, 8.977], [10.515, 4.994, 4.313], [0.856, 2.715, 5.217], [0.465, 4.346, 7.402], [8.439, 1.561, 5.849], [3.218, 4.175, 4.099], [3.628, 8.555, 5.441], [8.749, 7.238, 4.641], [0.202, 7.968, 0.708], [5.514, 0.265, 5.019], [4.041, 7.158, 0.518], [1.942, 9.467, 9.871], [6.58, 4.874, 4.345], [5.616, 1.18, 8.274], [8.292, 2.94, 3.491], [6.02, 5.145, 8.585], [10.4, 7.176, 6.771], [10.523, 0.79, 4.277], [2.978, 0.584, 6.413], [2.354, 5.88, 1.938], [7.708, 4.104, 0.861], [5.136, 4.726, 1.599], [10.665, 4.686, 0.649], [0.989, 0.306, 1.54], [1.311, 6.944, 9.18], [8.249, 8.334, 10.578], [2.147, 6.31, 6.093], [0.828, 2.391, 10.709], [5.941, 9.303, 0.362], [7.175, 10.778, 3.018], [2.348, 1.158, 3.753], [7.037, 1.049, 0.173], [9.423, 9.559, 2.191], [9.724, 10.827, 10.67], [2.621, 8.677, 1.896], [6.498, 6.649, 10.612], [10.447, 8.913, 8.964], [5.057, 3.204, 10.204], [6.246, 8.167, 4.757], [6.267, 2.984, 6.275], [1.638, 9.019, 7.415], [3.159, 3.808, 6.929], [4.433, 10.429, 2.926], [0.232, 7.388, 3.657], [10.595, 0.69, 7.047], [3.096, 2.858, 1.332], [7.476, 7.465, 7.574], [0.578, 2.622, 2.582], [1.295, 9.675, 4.378], [9.108, 5.544, 9.053], [9.666, 2.048, 1.124], [7.854, 10.48, 8.123], [8.459, 4.772, 6.357]], "Si": [[0.856, 1.719, 3.941], [6.917, 8.023, 0.468], [4.721, 7.559, 4.849], [1.082, 8.541, 8.856], [0.325, 1.731, 1.087], [9.91, 6.436, 3.802], [9.692, 0.514, 5.664], [3.339, 7.23, 2.01], [5.708, 0.39, 3.411]]}}, "run_times": ["r²SCAN response to a field in our DFT code, 4 runs (102 atoms): 27 to 31 s each on one H100."]}